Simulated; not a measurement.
{"fragment": "SiH2I", "formula": "SiH2I", "covered_by": "(Cp)*, 6 in the cell, or 4.0 a nm²", "abbreviations": {"Cp": "cyclopentadienyl, C5H5"}, "face": "CoSi₂(111)", "about": "Part of a network of reactions for the thermal atomic layer deposition of CoSi2 on itself. The slab was cut from the crystal at rev-vdW-DF2's lattice (a = 5.349 Å), and is 10.7 Å thick, with its lowest 50% of atoms held and Si outermost. In rev-vdW-DF2 it had the lowest surface energy of 18 endings of 9 low-index faces that aren't polar, each in its smallest cell, at chemical potentials midway between those of the film's equilibria with its two neighbouring solids. In rev-vdW-DF2's tests of this slab with Cl, CO and an adatom, a finer k-mesh than the energies' moved an energy of adsorption by up to 0.02 eV (1.6%), a wider cell (where the site was the same) by 0.01 eV (1.2%), and more held layers by 0.09 eV (7.5%), where the percentages are of those energies' mean size.", "method": "Plane-wave PAW DFT in our DFT code. rev-vdW-DF2 made the structures and vibrations, from starts that learned potentials proposed, and r²SCAN+rVV10, optB88-vdW and RPBE are single points on those structures. optB88-vdW is close kin to rev-vdW-DF2, so their agreement shows little. RPBE has no dispersion, so it binds large fragments too weakly, to the slab and to each other. A star marks what is adsorbed. Energies are electronic, with no zero-point energy unless they say so. PET-MAD ran with D3 dispersion. The slab is Co48Si96, with its lowest 72 atoms held, in a cell of 1.49 nm² by 30 Å, with a dipole correction. Its k-mesh is 2×2 shifted for structures and 3×3 shifted for energies, which are extrapolated from a Gaussian smearing of 0.2 eV. Each energy had a search for lower electronic states. rev-vdW-DF2's also tested for a magnet, and the other methods have spin only where it found one. In a bond or a structure the slab's atoms are marked (s) and the layer's (l), and z is from the slab's highest atom under the layer alone. Atoms count as bonded within 1.22 times the sum of their covalent radii plus 0.1 Å, and hollows of different stacking aren't told apart. Wavenumbers are with the slab held still, so by the reduced mass the stretch of a bond to one of its atoms is too low, by up to about half where that atom is much the lighter. The layer is held still too, so the stretch of a heavy atom's bond to one of its light atoms can be several times too low. The layer's copies are spectators, and whatever the equation names is added to them. Every structure has that same count, which stay whole on the slab but are arranged anew, and its energy is taken against the layer alone, as its own search arranged it, which needn't be the lowest way. What is added can squeeze the spectators into the rest of a small cell, which can cost more than on a wide face at this coverage. Only a metal atom that is added, bare or in a complex, may bond to spectators, and not if one of its ligands is their like. Any other bond to one counts as another species, and so as another step. Whether such a layer would form, or last at a process's temperature, isn't tested here.", "the_layer_alone_in_rev-vdW-DF2": {"copies_by_their_bonds": {"C to 1 Si": 3, "C to 1 Co; C to 1 Si (×2)": 1, "C to 1 Co; C to 1 Co and 1 Si; C to 1 Si": 1, "C to 1 Co and 1 Si (×4); C to 1 Si": 1}}, "known_errors": ["Against 9 binding energies of H, O and small molecules on Ru, Rh and Ir, derived from measurements, the mean absolute error was 0.33 eV (29% of the mean size) in rev-vdW-DF2, 0.49 (43%) in r²SCAN+rVV10, 0.33 (29%) in optB88-vdW and 0.29 (25%) in RPBE. In rev-vdW-DF2, all of them were too strong. RPBE's error is mostly that of NH₃ and two alkanes, which it binds too weakly or not at all. In rev-vdW-DF2, 7 differences between them of over 0.2 eV (0.61 on average) were 25% off, and 100% had the right sign. So rev-vdW-DF2 missed our pass mark (0.2 eV and 25%, with differences under 50% off and 85% right in sign). Trends between faces are barely tested. No measured case had a halogen, a precursor or a large ligand, or was on Mo or a compound.", "That check is of clean faces. Among spectators only two values were checked, water's binding among O on Ru and CO's barrier to burning among O on Rh (with 0.44 of a layer, against the measured 0.5), and the mean absolute error was 0.18 eV (20% of the mean size) in rev-vdW-DF2, 0.33 (37%) in r²SCAN+rVV10, 0.18 (21%) in optB88-vdW and 0.27 (30%) in RPBE. These are too few for a pass.", "A lower arrangement may exist. A fragment that is no step's reactant has seldom had such a start.", "Of 161 random states and tops on covered faces, a search twice as long from another seed found one lower by over 0.1 eV for 29 (18%), by 1.12 eV at most, and only a higher one for 25. It found one for 1 of the 2 that had none.", "In 14 random cases with no spin in the narrower cells, VASP's r²SCAN+rVV10 gave the saddles' heights over their two ends within 0.008 eV of this program's on average (1.0% of their mean size), and 0.04 eV at worst."], "search": "The learned potential PET-MAD relaxed 68 starts, and then 32 changes to the lowest. Some were set aside, as a spectator rose out of contact with the slab (7 starts); it bonded to a spectator (7 starts); two spectators came within bonding distance (2 starts); it broke up (2 starts); a spectator broke up (1 start). Another learned potential relaxed the lowest again. DFT relaxed 4 of the proposed structures.", "reaction": "SiH4(g) + HI(g) → SiH2I* + 1.5 H2(g)", "its_energy_eV": {"covered": {"rev-vdW-DF2": -0.95, "r²SCAN+rVV10": -1.11, "optB88-vdW": -1.04, "RPBE": 0.17, "range": "1.28 eV, 157% of their mean size (0.16 eV without RPBE)", "signs": "differ, but only by RPBE's"}, "clean": {"rev-vdW-DF2": -1.8, "r²SCAN+rVV10": -1.96, "optB88-vdW": -1.77, "RPBE": -1.09}}, "rise_from_the_clean_face_eV": {"rev-vdW-DF2": 0.85, "r²SCAN+rVV10": 0.85, "optB88-vdW": 0.73, "RPBE": 1.26, "range": "0.53 eV, 57% of their mean size (0.12 eV without RPBE)", "signs": "agree"}, "in_rev-vdW-DF2": {"bonded": "Si to 1 Co and 2 Si", "bonded_on_the_clean_face": "Si to 1 Co and 1 Si", "bonds_to_the_slab_Å": {"Si1–Co(s)": [2.3], "Si1–Si(s)": [2.65, 2.88]}, "own_bonds_Å": {"Si1–H2": 1.49, "Si1–H3": 1.5, "Si1–I4": 2.63}, "bader_charge_e": -0.12, "bader_charges_e": {"Si1": 1.59, "H2": -0.63, "H3": -0.62, "I4": -0.47}, "work_function_eV": {"the_layer_alone": 4.06, "with_it": 4.46}, "wavenumbers_cm-1": "47 57 75 120 229 301 426 685 706 873 2072 2131", "to_the_nearest_spectators_Å": ["H2–C(l) 2.37", "I4–H(l) 2.62", "I4–H(l) 2.87"], "structure_Å": "Si1 0.00 0.00 1.54; H2 -0.32 1.34 2.12; H3 -1.09 -0.94 1.97; I4 1.57 -0.67 3.54; Co(s) 0.42 0.11 -0.72; Si(s) -1.85 0.11 -0.36; Si(s) 1.43 -1.83 -0.16; C(l) -1.67 3.13 2.89; H(l) 2.55 1.02 1.78; H(l) 3.96 -0.63 1.95"}, "notes": ["Some of the clean face's values are from a cell of another width."], "run_times": ["a search for a fragment's layers with the learned potential PET-MAD (244 atoms): 6,794 s on 16 vCPUs (AMD EPYC).", "anneals by molecular dynamics, and relaxations with a learned potential, and not DFT (204 atoms): 115 s on one shared H100.", "relaxations with a learned potential, and not DFT, 2 runs (204 to 208 atoms): 2 to 3 s each on one shared H100.", "rev-vdW-DF2 relaxation of a slab in our DFT code, 8 runs (204 to 208 atoms): 220 to 673 s each on 16 vCPUs (AMD EPYC, Intel Xeon).", "rev-vdW-DF2 single point on a slab in our DFT code, with a search for lower electronic states, 2 runs (204 to 208 atoms): 369 to 394 s each on 32 vCPUs (AMD EPYC).", "a search for a fragment's poses with the learned potential PET-MAD (148 atoms): 428 s on 16 vCPUs (Intel Xeon).", "a search for a fragment's poses among spectators with the learned potential PET-MAD (208 atoms): 1,743 s on 16 vCPUs (Intel Xeon).", "r²SCAN+rVV10 single point on a slab in our DFT code, with a search for lower electronic states, 2 runs (204 to 208 atoms): 197 to 207 s each on 32 vCPUs (AMD EPYC).", "optB88-vdW single point on a slab in our DFT code, with a search for lower electronic states, 2 runs (204 to 208 atoms): 70 to 150 s each on 32 vCPUs (AMD EPYC, Intel Xeon).", "RPBE single point on a slab in our DFT code, with a search for lower electronic states, 2 runs (204 to 208 atoms): 51 to 59 s each on 32 vCPUs (AMD EPYC).", "rev-vdW-DF2 single point on a slab in our DFT code, with a search for lower electronic states (204 atoms): 80 s on 16 vCPUs (AMD EPYC).", "rev-vdW-DF2 force constants of an adsorbate by finite differences in our DFT code (208 atoms): 1,057 s on 16 vCPUs (Intel Xeon)."]}